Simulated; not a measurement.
{"formula": "PdPtSn2", "space_group": "P2_1/m", "property": "orbital make-up of the electronic states", "method": {"name": "r²SCAN, with Löwdin's projections of the states", "program": "our DFT code", "known_error": "In our tests on 61 crystals, our DFT code and VASP agreed within 0.05 eV on a centre and 1 point on a share nine times in ten, but another choice of orbitals often changes a share by 10 to 60% of itself, and typically moves a centre by 0.1 eV, or by 0.3 for an early metal's d and 0.7 for a metal's p."}, "notes": ["Our DFT code projects the states on free atoms' orbitals, made orthogonal by Löwdin's method, and our own script averages over energy, so counts and shares are approximate.", "A shell's centre is the mean energy of the middle 80% of its filled states, over all its element's atoms, and its marks are the means around their 10% and 90% points. Its count includes its share of the bonds, so a formally empty shell has one too.", "Energies are from the Fermi level, and states are counted down to −12 eV, or −17 for Sn 5s and Sn 5p. A shell may have gaps between its marks, so its centre is a mean and needn't be a level. Weight in a distant band can pull a mark far out, and the centre too.", "Densities of states are of both spins, and are converged to about 5%, except beside narrow peaks and in dips. Those at the Fermi level are averaged over about 0.1 eV, so beside a steep edge they take in its tail.", "The rest of the states lies in shells that aren't named, such as most elements' outer s, or in no orbital, as between the atoms. Most metals' empty p shells aren't projected on, so their neighbours' counts and shares take in part of that weight.", "These states are calculated without spin–orbit coupling, which would split Pt 5d and Sn 5p."], "values": {"filled_shells": {"Pd 4d": {"electrons_per_atom": 9.3, "centre_eV": -3.32, "lower_mark_eV": -4.9, "upper_mark_eV": -1.9}, "Pt 5d": {"electrons_per_atom": 9.1, "centre_eV": -3.55, "lower_mark_eV": -5.5, "upper_mark_eV": -1.8}, "Sn 5s": {"electrons_per_atom": 1.5, "centre_eV": -7.33, "lower_mark_eV": -10.0, "upper_mark_eV": -1.4}, "Sn 5p": {"electrons_per_atom": 2.4, "centre_eV": -3.76, "lower_mark_eV": -7.5, "upper_mark_eV": -0.7}}, "states_at_the_fermi_level_per_eV_per_atom": 0.35, "mean_states_per_eV_per_atom_in_ranges_from_the_fermi_level": {"−1.5 to 0 eV": 0.45, "−0.3 to 0 eV": 0.35, "0 to 0.3 eV": 0.36, "0 to 1.5 eV": 0.33}, "shares_at_the_fermi_level_percent": {"Sn 5p": 48, "Pt 5d": 15, "Sn 5s": 13, "Pd 4d": 13, "the rest": 11}, "states_at_the_fermi_level_per_eV_per_atom_of_its_element": {"Pd 4d": 0.18, "Pt 5d": 0.21, "Sn 5s": 0.093, "Sn 5p": 0.34}}, "structure": {"cell": {"a": 5.896, "b": 3.956, "c": 7.368, "beta": 115.37}, "sites": [["Pd", "2e", 0.1824, 0.25, 0.0225], ["Pt", "2e", 0.1856, 0.25, 0.5156], ["Sn", "2e", 0.6988, 0.25, 0.6858], ["Sn", "2e", 0.7023, 0.25, 0.1876]], "relaxed_in": "r²SCAN", "starting_structure": "a calculated one from the Alexandria database"}, "ground_state": {"method": "r²SCAN", "program": "our DFT code", "energy_above_hull_meV_per_atom": 116, "magnetic_order": "none"}, "notes_on_the_results": {"notes": ["Within 1.5 eV of the Fermi level the density of states, per eV and atom and averaged over about 0.1 eV, is highest (0.63) at −1.40 eV. Within 1.5 eV of the Fermi level it is lowest (0.25) at +1.20 eV."]}, "run_times": {"this_property": ["Our DFT code, r²SCAN single point with density of states (8 atoms, 378 k-points, 2,040-point k-mesh for the density of states): 35 s on 16 vCPUs (AMD EPYC)."]}}